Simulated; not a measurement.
{"formula": "Ba3(BO3)P", "space_group": "P6_3/mmc", "property": "band gap", "method": {"name": "HSE06, without phonons or spin–orbit coupling, but for the values that name the coupling", "program": "dft", "known_error": "In our tests on 150 semiconductors to which it gave 1 to 4 eV, HSE06 missed the measured gap by 0.3 eV on average, and was up to about 1 eV too narrow in ionic ones."}, "structure": {"cell": {"a": 5.515, "c": 13.621}, "sites": [["Ba", "2b", 0, 0, 0.25], ["Ba", "4f", "1/3", "2/3", 0.599], ["B", "2c", "1/3", "2/3", 0.25], ["P", "2a", 0, 0, 0], ["O", "6h", 0.4786, 0.9572, 0.25]], "relaxed_in": "r²SCAN", "starting_structure": "a measured one from the Crystallography Open Database"}, "values": {"band_gap_eV": 2.27, "gap_type": "indirect", "valence_top_at": "K", "conduction_bottom_at": "Γ", "least_direct_gap_eV": 2.52, "least_direct_gap_at": "M", "band_gap_with_spin_orbit_eV": 2.27}, "ground_state": {"method": "r²SCAN", "program": "dft", "energy_above_hull_meV_per_atom": 0, "band_gap_eV": 1.76, "magnetic_order": "none"}, "notes_on_the_results": {"notes": ["Spin–orbit coupling doesn't change the gap in r²SCAN on this structure, and so is taken not to change HSE06's."]}, "run_times": {"this_property": ["HSE06 single point with band energies (16 atoms, 32 k-points, bands at 1 k-point): 39 s on 16 vCPUs (AMD EPYC).", "r²SCAN+SOC single point with band energies (16 atoms, 32 k-points, with a search for the band edges): 2.3 min on 16 vCPUs (AMD EPYC).", "Together these used 47 vCPU-minutes.", "Of these, the runs added for a study of the band edges with spin–orbit coupling used 37 vCPU-minutes."]}}